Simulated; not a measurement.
{"formula": "TlAg2CaCl8", "space_group": "P2/m", "property": "magnetic ground state among collinear orders", "method": {"name": "r²SCAN+rVV10", "program": "dft", "known_error": "On insulators without a U in our tests, it told rightly whether a magnet has a net moment or is an antiferromagnet in 124 of 135, missed measured ordered moments by 0.4 μB on average, and gave an order to 9 of 22 that really have none. Its competing phases and elements may have used any of our builds. Put on one zero, their energies agreed within 0.13 meV per atom in nine of ten, but about one magnetic run in fifty ended in another state."}, "notes": ["The moments are spins alone, and a site's is that within a sphere whose radius is about 0.4 of its atom's shortest bond.", "A label such as Cl1 counts that element's sites, in the structure's order.", "The values with spin–orbit coupling rest on a further run, with no atom moved and the spins started along c. All the others leave it out."], "caution": "Some of these results are doubtful; see the notes after them.", "values": {"magnetic_order": "antiferromagnetic", "kind_of_order_is_decided_in_this_method": true, "net_moment_μB_per_formula_unit": 0.0, "site_moments_μB": {"Ag": [0.18, -0.18], "Cl1": [0.1, -0.1]}, "with_spin_orbit": {"sizes_of_spin_moments_μB": {"Ag": 0.18}}, "without_it_on_the_same_k_points": {"sizes_of_spin_moments_μB": {"Ag": 0.18}}, "list_of_orders": [{"order": "the ground state's order (spins opposed in half of the Ag–Ag pairs at 3.90 Å, all at 6.10 Å and all at 6.47 Å)", "energy_meV_per_magnetic_atom": -10.3}, {"order": "spins opposed in half of the Ag–Ag pairs at 3.90 Å, all at 6.10 Å and none at 6.47 Å", "energy_meV_per_magnetic_atom": -10.0}, {"order": "spins opposed in half of the Ag–Ag pairs at 3.90 Å, none at 6.10 Å and all at 6.47 Å", "energy_meV_per_magnetic_atom": -9.4}, {"order": "spins opposed in half of the Ag–Ag pairs at 3.90 Å, none at 6.10 Å and none at 6.47 Å", "energy_meV_per_magnetic_atom": -9.2}, {"order": "parallel spins", "energy_meV_per_magnetic_atom": 0}]}, "structure": {"cell": {"a": 6.106, "b": 7.791, "c": 6.485, "beta": 94.23}, "sites": [["Tl", "1a", 0, 0, 0], ["Ag", "2l", 0.5, 0.2521, 0.5], ["Ca", "1b", 0, 0.5, 0], ["Cl", "2m", 0.2698, 0, 0.3495], ["Cl", "2n", 0.2641, 0.5, 0.3566], ["Cl", "4o", 0.2358, 0.238, 0.8488]], "relaxed_in": "r²SCAN+rVV10", "starting_structure": "a calculated one from the Alexandria database"}, "ground_state": {"method": "r²SCAN+rVV10", "program": "dft", "energy_above_hull_meV_per_atom": 31}, "notes_on_the_results": {"notes": ["By their coarse meshes of k-points, the list's energies can be several meV off.", "Spins are opposed in all of the Ag–Ag pairs at 3.86 Å and in none at 3.93 Å. The spins form (1 1 −1) layers 2.0 Å apart, two up and two down.", "This is the lowest state found from 17 collinear starts. The list's distances and energies, per Ag, are from rougher runs with fewer k-points, on the structure relaxed from parallel spins. With the two compared states relaxed and with the full k-points, this state lies 11.1 meV per Ag below parallel spins. The list leaves out further states, from −0.8 up.", "In r²SCAN+rVV10, a gap as narrow as this crystal's is often half the real one, or less."]}}